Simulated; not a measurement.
{"formula": "Sc4IrGa12", "space_group": "Im-3m", "property": "electric field gradients and quadrupole couplings", "method": {"name": "r²SCAN", "program": "dft", "known_error": "In our tests on 74 crystals, 83 quadrupole couplings of various elements lay typically 10% from the measured ones, and within 25% four times in five, though small ones can be far off."}, "notes": ["The gradients are for atoms at rest. Vzz is the tensor's principal value of largest size. A coupling is the size of eQVzz/h, for the isotope's tabulated quadrupole moment Q (Stone, IAEA, INDC(NDS)-0833, 2021). A site's number counts its element's sites in the structure's order.", "Spin–orbit coupling is left out, which can move the gradients at and beside Ir. In our tests it moved some heavy elements' by next to nothing, and Bi's in Bi₂Se₃ by over half."], "caution": "Some of these results are doubtful; see the notes after them.", "values": {"sites": {"Sc": {"Vzz_1e21_V_per_m2": 2.11, "asymmetry": 0.0, "isotope": "45Sc", "quadrupole_coupling_size_MHz": 11.2, "highest_NQR_line_MHz": 2.4}, "Ir": {"Vzz_1e21_V_per_m2": 0.0}, "Ga1": {"Vzz_1e21_V_per_m2": 5.87, "asymmetry": 0.0, "Vzz_axis": "along ⟨100⟩", "isotope": "69Ga", "quadrupole_coupling_size_MHz": 24.3, "highest_NQR_line_MHz": 12.1}, "Ga2": {"Vzz_1e21_V_per_m2": -4.27, "asymmetry": 0.0, "Vzz_axis": "along ⟨100⟩ (towards a neighbouring Ir)", "isotope": "69Ga", "quadrupole_coupling_size_MHz": 17.6, "highest_NQR_line_MHz": 8.82}}}, "structure": {"cell": {"a": 8.321}, "sites": [["Sc", "8c", 0.25, 0.25, 0.25], ["Ir", "2a", 0, 0, 0], ["Ga", "12d", 0.25, 0, 0.5], ["Ga", "12e", 0.2942, 0, 0]], "relaxed_in": "r²SCAN", "starting_structure": "a calculated one from the Alexandria database"}, "ground_state": {"method": "r²SCAN", "program": "dft", "energy_above_hull_meV_per_atom": 14, "magnetic_order": "none"}, "notes_on_the_results": {"notes": ["By Löwdin's projections, Ga1's p orbital along the axis of Vzz holds 0.61 electrons, and the two across it 0.79 each on average; Ga2's p orbital along the axis of Vzz holds 0.76 electrons, and the two across it 0.75 each on average. These counts move charge from anions to cations, so they compare only between sites with like neighbours, and to about 0.03 electron. In our tests an imbalance of under 0.2 electron followed the gradient poorly.", "At Sc, a coarser mesh of k-points may change the gradient by up to a quarter, or by 0.04 × 10²¹ V/m² where it is small."]}, "run_times": {"this_property": ["r²SCAN single point with electric field gradients (17 atoms, 9×9×9 k-mesh): 10 s on 16 vCPUs (AMD EPYC).", "r²SCAN single point with electric field gradients (17 atoms, 7×7×7 k-mesh): 17 s on 4 vCPUs (AMD EPYC).", "r²SCAN single point (17 atoms, 7×7×7 k-mesh): 26 s on 4 vCPUs (AMD EPYC).", "Together these used 5.5 vCPU-minutes."]}}